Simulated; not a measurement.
{"series": "the vacancy at site 145 in a stack of orthorhombic Hf₀.₅Zr₀.₅O₂(100) on amorphous SiO₂, and in stacks of the same bonding, by the share of Zr among Hf and Zr", "what_changes": "the share of Zr among Hf and Zr", "about": "These values are gathered from the members' own records, and the series may have further members that aren't given here. A pair of members is compared in the methods that have both. The methods disagree on it if two put it in opposite orders, each by more than any stated margin, and it's otherwise too close to tell if one is within that margin. Signs are counted likewise. A percentage is null where the mean size is within the margin. Agreement between methods doesn't show that they're right.", "quantities": [{"quantity": "the level +2/+1, in eV over the valence edge that each member names", "methods_and_checks": ["Plane-wave PAW DFT, with waves that fade out about a cutoff of 510 eV and end at 561, the one k-point (¼, ¼, ¼) and 0.01 eV of Gaussian smearing. The meta-GGA r²SCAN and the screened hybrid HSE06 each relaxed all the atoms, at a fixed lattice. Each cell is a periodic stack of 200 to 350 atoms or so, and a charge's images are corrected for in a model of layered dielectrics. Each charge has the lowest form that a search found near that site with the charge kept at the defect. Where a level lies outside the stack's gap, one of its charges is only metastable, and may lie several eV over a form that gives its carrier to the bands. A layer's band edges are calculated apart, in the same functional on a k-mesh, and lined up by the potential at its inner atoms. They are the bulk material's, and lack a thin layer's confinement, though a monolayer's are those of the lone sheet. A crystal's have r²SCAN's shift from spin–orbit coupling, which nothing else has, and a glass's lie in the tails of its bands. Against 10 measured levels of dangling bonds at Si and SiC under SiO₂, HSE06 was 0.58 eV off on average (28% of the gap). That failed our check, as it did no better between like cases than predicting no change. On Si its +1/0 levels were on average 0.31 eV too low (28%), and its 0/−1 levels 0.13 eV too high (12%). On SiC those of a C adatom over a second-layer C, which may not be the measured centre, were 2.01 eV too high (62%). Against 46 measured levels of main-group defects in bulk crystals, placed in the middle of such stacks' channels, HSE06 gave a value for 43, and was 0.13 eV off on average (7% of the gap). That missed our marks, but beat predicting no change between like cases. Against 24 measured levels of transition metals placed likewise, HSE06 was 0.18 eV off on average (13% of the gap). That passed our check. Against 9 measured levels in insulators, which are less surely assigned, HSE06 gave a value for 7, and was 0.54 eV off on average (8% of the insulator's calculated gap), mostly too low. That missed our marks, but beat predicting no change between like cases. Against 36 measured valence offsets at insulators, HSE06 was 0.73 eV off on average (36% of their size), mostly too low. That missed our marks, but beat predicting no change between like cases. HSE06's isotropic hyperfine couplings were a median of 22% from 9 measured ones. That missed our marks, but beat predicting no change between like cases."], "members": [{"member": "0%: a vacancy of O, 0.6 Å into the amorphous SiO₂ from interface 1, orthorhombic HfO₂(100) under amorphous SiO₂ (at O145, which was bonded to one Hf and one Si), from the valence edge of orthorhombic HfO₂", "note": "In HSE06 these two charges are never the lowest together. In HSE06's charge −2 the atoms that have moved or rebonded reach nearly or right across the cell, so that form may need its own periodic images. ", "HSE06": 4.13, "HISS": 4.78, "TASK": 4.05, "r²SCAN": 3.28}, {"member": "50%: a vacancy of O, 0.6 Å into the amorphous SiO₂ from interface 1, orthorhombic Hf₀.₅Zr₀.₅O₂(100) under amorphous SiO₂ (at O145, which was bonded to one Hf and one Si), from the valence edge of orthorhombic Hf₀.₅Zr₀.₅O₂", "note": "In HSE06 these two charges are never the lowest together. In HSE06 these atoms have left their sites in the clean stack, by up to 2.1 Å: in charge +2, O135. The energies and levels of such a charge include that rearrangement. A cell of twice the area moves HSE06's energy of charge +2 by -0.24 eV, so the values aren't converged to better than that.", "HSE06": 5.61, "HISS": 6.26, "TASK": 5.52, "r²SCAN": 4.62}], "agreement": {"margin": 0.05, "HISS against HSE06": {"on_each_member's_sign": {"agree": 2, "disagree": 0}, "on_each_pair's_order": {"agree": 1, "disagree": 0}, "mean_difference": 0.65, "mean_absolute_difference_as_percent_of_the_mean_size": 13.3, "mean_absolute_difference_in_changes_between_members_as_percent_of_their_mean_size": 0.0}, "TASK against HSE06": {"on_each_member's_sign": {"agree": 2, "disagree": 0}, "on_each_pair's_order": {"agree": 1, "disagree": 0}, "mean_difference": -0.085, "mean_absolute_difference_as_percent_of_the_mean_size": 1.7, "mean_absolute_difference_in_changes_between_members_as_percent_of_their_mean_size": 0.7}, "r²SCAN against HSE06": {"on_each_member's_sign": {"agree": 2, "disagree": 0}, "on_each_pair's_order": {"agree": 1, "disagree": 0}, "mean_difference": -0.92, "mean_absolute_difference_as_percent_of_the_mean_size": 18.9, "mean_absolute_difference_in_changes_between_members_as_percent_of_their_mean_size": 9.5}}}, {"quantity": "the level +2/0, in eV over the valence edge that each member names", "methods_and_checks": ["Plane-wave PAW DFT, with waves that fade out about a cutoff of 510 eV and end at 561, the one k-point (¼, ¼, ¼) and 0.01 eV of Gaussian smearing. The meta-GGA r²SCAN and the screened hybrid HSE06 each relaxed all the atoms, at a fixed lattice. Each cell is a periodic stack of 200 to 350 atoms or so, and a charge's images are corrected for in a model of layered dielectrics. Each charge has the lowest form that a search found near that site with the charge kept at the defect. Where a level lies outside the stack's gap, one of its charges is only metastable, and may lie several eV over a form that gives its carrier to the bands. A layer's band edges are calculated apart, in the same functional on a k-mesh, and lined up by the potential at its inner atoms. They are the bulk material's, and lack a thin layer's confinement, though a monolayer's are those of the lone sheet. A crystal's have r²SCAN's shift from spin–orbit coupling, which nothing else has, and a glass's lie in the tails of its bands. Against 10 measured levels of dangling bonds at Si and SiC under SiO₂, HSE06 was 0.58 eV off on average (28% of the gap). That failed our check, as it did no better between like cases than predicting no change. On Si its +1/0 levels were on average 0.31 eV too low (28%), and its 0/−1 levels 0.13 eV too high (12%). On SiC those of a C adatom over a second-layer C, which may not be the measured centre, were 2.01 eV too high (62%). Against 46 measured levels of main-group defects in bulk crystals, placed in the middle of such stacks' channels, HSE06 gave a value for 43, and was 0.13 eV off on average (7% of the gap). That missed our marks, but beat predicting no change between like cases. Against 24 measured levels of transition metals placed likewise, HSE06 was 0.18 eV off on average (13% of the gap). That passed our check. Against 9 measured levels in insulators, which are less surely assigned, HSE06 gave a value for 7, and was 0.54 eV off on average (8% of the insulator's calculated gap), mostly too low. That missed our marks, but beat predicting no change between like cases. Against 36 measured valence offsets at insulators, HSE06 was 0.73 eV off on average (36% of their size), mostly too low. That missed our marks, but beat predicting no change between like cases. HSE06's isotropic hyperfine couplings were a median of 22% from 9 measured ones. That missed our marks, but beat predicting no change between like cases."], "members": [{"member": "0%: a vacancy of O, 0.6 Å into the amorphous SiO₂ from interface 1, orthorhombic HfO₂(100) under amorphous SiO₂ (at O145, which was bonded to one Hf and one Si), from the valence edge of orthorhombic HfO₂", "note": "In HSE06's charge −2 the atoms that have moved or rebonded reach nearly or right across the cell, so that form may need its own periodic images. ", "HSE06": 3.45, "HISS": 4.15, "TASK": 3.13, "r²SCAN": 2.66}, {"member": "50%: a vacancy of O, 0.6 Å into the amorphous SiO₂ from interface 1, orthorhombic Hf₀.₅Zr₀.₅O₂(100) under amorphous SiO₂ (at O145, which was bonded to one Hf and one Si), from the valence edge of orthorhombic Hf₀.₅Zr₀.₅O₂", "note": "In HSE06 these atoms have left their sites in the clean stack, by up to 2.1 Å: in charge +2, O135. The energies and levels of such a charge include that rearrangement. A cell of twice the area moves HSE06's energy of charge +2 by -0.24 eV, so the values aren't converged to better than that.", "HSE06": 4.19, "HISS": 4.89, "TASK": 3.93, "r²SCAN": 3.35}], "agreement": {"margin": 0.05, "HISS against HSE06": {"on_each_member's_sign": {"agree": 2, "disagree": 0}, "on_each_pair's_order": {"agree": 1, "disagree": 0}, "mean_difference": 0.7, "mean_absolute_difference_as_percent_of_the_mean_size": 18.3, "mean_absolute_difference_in_changes_between_members_as_percent_of_their_mean_size": 0.0}, "TASK against HSE06": {"on_each_member's_sign": {"agree": 2, "disagree": 0}, "on_each_pair's_order": {"agree": 1, "disagree": 0}, "mean_difference": -0.29, "mean_absolute_difference_as_percent_of_the_mean_size": 7.6, "mean_absolute_difference_in_changes_between_members_as_percent_of_their_mean_size": 8.1}, "r²SCAN against HSE06": {"on_each_member's_sign": {"agree": 2, "disagree": 0}, "on_each_pair's_order": {"agree": 1, "disagree": 0}, "mean_difference": -0.815, "mean_absolute_difference_as_percent_of_the_mean_size": 21.3, "mean_absolute_difference_in_changes_between_members_as_percent_of_their_mean_size": 6.8}}}, {"quantity": "the level +1/0, in eV over the valence edge that each member names", "methods_and_checks": ["Plane-wave PAW DFT, with waves that fade out about a cutoff of 510 eV and end at 561, the one k-point (¼, ¼, ¼) and 0.01 eV of Gaussian smearing. The meta-GGA r²SCAN and the screened hybrid HSE06 each relaxed all the atoms, at a fixed lattice. Each cell is a periodic stack of 200 to 350 atoms or so, and a charge's images are corrected for in a model of layered dielectrics. Each charge has the lowest form that a search found near that site with the charge kept at the defect. Where a level lies outside the stack's gap, one of its charges is only metastable, and may lie several eV over a form that gives its carrier to the bands. A layer's band edges are calculated apart, in the same functional on a k-mesh, and lined up by the potential at its inner atoms. They are the bulk material's, and lack a thin layer's confinement, though a monolayer's are those of the lone sheet. A crystal's have r²SCAN's shift from spin–orbit coupling, which nothing else has, and a glass's lie in the tails of its bands. Against 10 measured levels of dangling bonds at Si and SiC under SiO₂, HSE06 was 0.58 eV off on average (28% of the gap). That failed our check, as it did no better between like cases than predicting no change. On Si its +1/0 levels were on average 0.31 eV too low (28%), and its 0/−1 levels 0.13 eV too high (12%). On SiC those of a C adatom over a second-layer C, which may not be the measured centre, were 2.01 eV too high (62%). Against 46 measured levels of main-group defects in bulk crystals, placed in the middle of such stacks' channels, HSE06 gave a value for 43, and was 0.13 eV off on average (7% of the gap). That missed our marks, but beat predicting no change between like cases. Against 24 measured levels of transition metals placed likewise, HSE06 was 0.18 eV off on average (13% of the gap). That passed our check. Against 9 measured levels in insulators, which are less surely assigned, HSE06 gave a value for 7, and was 0.54 eV off on average (8% of the insulator's calculated gap), mostly too low. That missed our marks, but beat predicting no change between like cases. Against 36 measured valence offsets at insulators, HSE06 was 0.73 eV off on average (36% of their size), mostly too low. That missed our marks, but beat predicting no change between like cases. HSE06's isotropic hyperfine couplings were a median of 22% from 9 measured ones. That missed our marks, but beat predicting no change between like cases."], "members": [{"member": "0%: a vacancy of O, 0.6 Å into the amorphous SiO₂ from interface 1, orthorhombic HfO₂(100) under amorphous SiO₂ (at O145, which was bonded to one Hf and one Si), from the valence edge of orthorhombic HfO₂", "note": "In HSE06 these two charges are never the lowest together. In HSE06's charge −2 the atoms that have moved or rebonded reach nearly or right across the cell, so that form may need its own periodic images. ", "HSE06": 2.76, "HISS": 3.52, "TASK": 2.2, "r²SCAN": 2.05}, {"member": "50%: a vacancy of O, 0.6 Å into the amorphous SiO₂ from interface 1, orthorhombic Hf₀.₅Zr₀.₅O₂(100) under amorphous SiO₂ (at O145, which was bonded to one Hf and one Si), from the valence edge of orthorhombic Hf₀.₅Zr₀.₅O₂", "note": "In HSE06 these two charges are never the lowest together. In HSE06 these atoms have left their sites in the clean stack, by up to 2.1 Å: in charge +2, O135. The energies and levels of such a charge include that rearrangement. A cell of twice the area moves HSE06's energy of charge +2 by -0.24 eV, so the values aren't converged to better than that.", "HSE06": 2.77, "HISS": 3.52, "TASK": 2.33, "r²SCAN": 2.07}], "agreement": {"margin": 0.05, "HISS against HSE06": {"on_each_member's_sign": {"agree": 2, "disagree": 0}, "on_each_pair's_order": {"agree": 0, "disagree": 0, "too_close_to_tell": 1}, "mean_difference": 0.755, "mean_absolute_difference_as_percent_of_the_mean_size": 27.3, "mean_absolute_difference_in_changes_between_members_as_percent_of_their_mean_size": null}, "TASK against HSE06": {"on_each_member's_sign": {"agree": 2, "disagree": 0}, "on_each_pair's_order": {"agree": 0, "disagree": 0, "too_close_to_tell": 1}, "mean_difference": -0.5, "mean_absolute_difference_as_percent_of_the_mean_size": 18.1, "mean_absolute_difference_in_changes_between_members_as_percent_of_their_mean_size": null}, "r²SCAN against HSE06": {"on_each_member's_sign": {"agree": 2, "disagree": 0}, "on_each_pair's_order": {"agree": 0, "disagree": 0, "too_close_to_tell": 1}, "mean_difference": -0.705, "mean_absolute_difference_as_percent_of_the_mean_size": 25.5, "mean_absolute_difference_in_changes_between_members_as_percent_of_their_mean_size": null}}}, {"quantity": "the formation energy of charge +2, in eV, with atoms exchanged with their elements and the Fermi level at the valence edge that each member names", "methods_and_checks": ["Plane-wave PAW DFT, with waves that fade out about a cutoff of 510 eV and end at 561, the one k-point (¼, ¼, ¼) and 0.01 eV of Gaussian smearing. The meta-GGA r²SCAN and the screened hybrid HSE06 each relaxed all the atoms, at a fixed lattice. Each cell is a periodic stack of 200 to 350 atoms or so, and a charge's images are corrected for in a model of layered dielectrics. Each charge has the lowest form that a search found near that site with the charge kept at the defect. Where a level lies outside the stack's gap, one of its charges is only metastable, and may lie several eV over a form that gives its carrier to the bands. A layer's band edges are calculated apart, in the same functional on a k-mesh, and lined up by the potential at its inner atoms. They are the bulk material's, and lack a thin layer's confinement, though a monolayer's are those of the lone sheet. A crystal's have r²SCAN's shift from spin–orbit coupling, which nothing else has, and a glass's lie in the tails of its bands. Against 10 measured levels of dangling bonds at Si and SiC under SiO₂, HSE06 was 0.58 eV off on average (28% of the gap). That failed our check, as it did no better between like cases than predicting no change. On Si its +1/0 levels were on average 0.31 eV too low (28%), and its 0/−1 levels 0.13 eV too high (12%). On SiC those of a C adatom over a second-layer C, which may not be the measured centre, were 2.01 eV too high (62%). Against 46 measured levels of main-group defects in bulk crystals, placed in the middle of such stacks' channels, HSE06 gave a value for 43, and was 0.13 eV off on average (7% of the gap). That missed our marks, but beat predicting no change between like cases. Against 24 measured levels of transition metals placed likewise, HSE06 was 0.18 eV off on average (13% of the gap). That passed our check. Against 9 measured levels in insulators, which are less surely assigned, HSE06 gave a value for 7, and was 0.54 eV off on average (8% of the insulator's calculated gap), mostly too low. That missed our marks, but beat predicting no change between like cases. Against 36 measured valence offsets at insulators, HSE06 was 0.73 eV off on average (36% of their size), mostly too low. That missed our marks, but beat predicting no change between like cases. HSE06's isotropic hyperfine couplings were a median of 22% from 9 measured ones. That missed our marks, but beat predicting no change between like cases."], "members": [{"member": "0%: a vacancy of O, 0.6 Å into the amorphous SiO₂ from interface 1, orthorhombic HfO₂(100) under amorphous SiO₂ (at O145, which was bonded to one Hf and one Si), from the valence edge of orthorhombic HfO₂", "note": "In HSE06's charge −2 the atoms that have moved or rebonded reach nearly or right across the cell, so that form may need its own periodic images. ", "HSE06": -1.83, "HISS": -2.77, "r²SCAN": -0.01}, {"member": "50%: a vacancy of O, 0.6 Å into the amorphous SiO₂ from interface 1, orthorhombic Hf₀.₅Zr₀.₅O₂(100) under amorphous SiO₂ (at O145, which was bonded to one Hf and one Si), from the valence edge of orthorhombic Hf₀.₅Zr₀.₅O₂", "note": "In HSE06 these atoms have left their sites in the clean stack, by up to 2.1 Å: in charge +2, O135. The energies and levels of such a charge include that rearrangement. A cell of twice the area moves HSE06's energy of charge +2 by -0.24 eV, so the values aren't converged to better than that.", "HSE06": -3.34, "HISS": -4.29, "r²SCAN": -1.41}], "agreement": {"margin": 0.05, "all methods": {"on_each_member's_sign": {"agree": 1, "disagree": 0, "too_close_to_tell": 1}, "on_each_pair's_order": {"agree": 1, "disagree": 0}}, "HISS against HSE06": {"on_each_member's_sign": {"agree": 2, "disagree": 0}, "on_each_pair's_order": {"agree": 1, "disagree": 0}, "mean_difference": -0.945, "mean_absolute_difference_as_percent_of_the_mean_size": 36.6, "mean_absolute_difference_in_changes_between_members_as_percent_of_their_mean_size": 0.7}, "r²SCAN against HSE06": {"on_each_member's_sign": {"agree": 1, "disagree": 0, "too_close_to_tell": 1}, "on_each_pair's_order": {"agree": 1, "disagree": 0}, "mean_difference": 1.88, "mean_absolute_difference_as_percent_of_the_mean_size": 72.5, "mean_absolute_difference_in_changes_between_members_as_percent_of_their_mean_size": 7.3}}}, {"quantity": "the formation energy of charge +1, in eV, with atoms exchanged with their elements and the Fermi level at the valence edge that each member names", "methods_and_checks": ["Plane-wave PAW DFT, with waves that fade out about a cutoff of 510 eV and end at 561, the one k-point (¼, ¼, ¼) and 0.01 eV of Gaussian smearing. The meta-GGA r²SCAN and the screened hybrid HSE06 each relaxed all the atoms, at a fixed lattice. Each cell is a periodic stack of 200 to 350 atoms or so, and a charge's images are corrected for in a model of layered dielectrics. Each charge has the lowest form that a search found near that site with the charge kept at the defect. Where a level lies outside the stack's gap, one of its charges is only metastable, and may lie several eV over a form that gives its carrier to the bands. A layer's band edges are calculated apart, in the same functional on a k-mesh, and lined up by the potential at its inner atoms. They are the bulk material's, and lack a thin layer's confinement, though a monolayer's are those of the lone sheet. A crystal's have r²SCAN's shift from spin–orbit coupling, which nothing else has, and a glass's lie in the tails of its bands. Against 10 measured levels of dangling bonds at Si and SiC under SiO₂, HSE06 was 0.58 eV off on average (28% of the gap). That failed our check, as it did no better between like cases than predicting no change. On Si its +1/0 levels were on average 0.31 eV too low (28%), and its 0/−1 levels 0.13 eV too high (12%). On SiC those of a C adatom over a second-layer C, which may not be the measured centre, were 2.01 eV too high (62%). Against 46 measured levels of main-group defects in bulk crystals, placed in the middle of such stacks' channels, HSE06 gave a value for 43, and was 0.13 eV off on average (7% of the gap). That missed our marks, but beat predicting no change between like cases. Against 24 measured levels of transition metals placed likewise, HSE06 was 0.18 eV off on average (13% of the gap). That passed our check. Against 9 measured levels in insulators, which are less surely assigned, HSE06 gave a value for 7, and was 0.54 eV off on average (8% of the insulator's calculated gap), mostly too low. That missed our marks, but beat predicting no change between like cases. Against 36 measured valence offsets at insulators, HSE06 was 0.73 eV off on average (36% of their size), mostly too low. That missed our marks, but beat predicting no change between like cases. HSE06's isotropic hyperfine couplings were a median of 22% from 9 measured ones. That missed our marks, but beat predicting no change between like cases."], "members": [{"member": "0%: a vacancy of O, 0.6 Å into the amorphous SiO₂ from interface 1, orthorhombic HfO₂(100) under amorphous SiO₂ (at O145, which was bonded to one Hf and one Si), from the valence edge of orthorhombic HfO₂", "note": "In HSE06's charge −2 the atoms that have moved or rebonded reach nearly or right across the cell, so that form may need its own periodic images. ", "HSE06": 2.3, "HISS": 2.01, "r²SCAN": 3.27}, {"member": "50%: a vacancy of O, 0.6 Å into the amorphous SiO₂ from interface 1, orthorhombic Hf₀.₅Zr₀.₅O₂(100) under amorphous SiO₂ (at O145, which was bonded to one Hf and one Si), from the valence edge of orthorhombic Hf₀.₅Zr₀.₅O₂", "note": "In HSE06 these atoms have left their sites in the clean stack, by up to 2.1 Å: in charge +2, O135. The energies and levels of such a charge include that rearrangement. A cell of twice the area moves HSE06's energy of charge +2 by -0.24 eV, so the values aren't converged to better than that.", "HSE06": 2.27, "HISS": 1.97, "r²SCAN": 3.21}], "agreement": {"margin": 0.05, "all methods": {"on_each_member's_sign": {"agree": 2, "disagree": 0}, "on_each_pair's_order": {"agree": 0, "disagree": 0, "too_close_to_tell": 1}}, "HISS against HSE06": {"on_each_member's_sign": {"agree": 2, "disagree": 0}, "on_each_pair's_order": {"agree": 0, "disagree": 0, "too_close_to_tell": 1}, "mean_difference": -0.295, "mean_absolute_difference_as_percent_of_the_mean_size": 12.9, "mean_absolute_difference_in_changes_between_members_as_percent_of_their_mean_size": null}, "r²SCAN against HSE06": {"on_each_member's_sign": {"agree": 2, "disagree": 0}, "on_each_pair's_order": {"agree": 0, "disagree": 0, "too_close_to_tell": 1}, "mean_difference": 0.955, "mean_absolute_difference_as_percent_of_the_mean_size": 41.8, "mean_absolute_difference_in_changes_between_members_as_percent_of_their_mean_size": null}}}, {"quantity": "the formation energy of charge 0, in eV, with atoms exchanged with their elements", "methods_and_checks": ["Plane-wave PAW DFT, with waves that fade out about a cutoff of 510 eV and end at 561, the one k-point (¼, ¼, ¼) and 0.01 eV of Gaussian smearing. The meta-GGA r²SCAN and the screened hybrid HSE06 each relaxed all the atoms, at a fixed lattice. Each cell is a periodic stack of 200 to 350 atoms or so, and a charge's images are corrected for in a model of layered dielectrics. Each charge has the lowest form that a search found near that site with the charge kept at the defect. Where a level lies outside the stack's gap, one of its charges is only metastable, and may lie several eV over a form that gives its carrier to the bands. A layer's band edges are calculated apart, in the same functional on a k-mesh, and lined up by the potential at its inner atoms. They are the bulk material's, and lack a thin layer's confinement, though a monolayer's are those of the lone sheet. A crystal's have r²SCAN's shift from spin–orbit coupling, which nothing else has, and a glass's lie in the tails of its bands. Against 10 measured levels of dangling bonds at Si and SiC under SiO₂, HSE06 was 0.58 eV off on average (28% of the gap). That failed our check, as it did no better between like cases than predicting no change. On Si its +1/0 levels were on average 0.31 eV too low (28%), and its 0/−1 levels 0.13 eV too high (12%). On SiC those of a C adatom over a second-layer C, which may not be the measured centre, were 2.01 eV too high (62%). Against 46 measured levels of main-group defects in bulk crystals, placed in the middle of such stacks' channels, HSE06 gave a value for 43, and was 0.13 eV off on average (7% of the gap). That missed our marks, but beat predicting no change between like cases. Against 24 measured levels of transition metals placed likewise, HSE06 was 0.18 eV off on average (13% of the gap). That passed our check. Against 9 measured levels in insulators, which are less surely assigned, HSE06 gave a value for 7, and was 0.54 eV off on average (8% of the insulator's calculated gap), mostly too low. That missed our marks, but beat predicting no change between like cases. Against 36 measured valence offsets at insulators, HSE06 was 0.73 eV off on average (36% of their size), mostly too low. That missed our marks, but beat predicting no change between like cases. HSE06's isotropic hyperfine couplings were a median of 22% from 9 measured ones. That missed our marks, but beat predicting no change between like cases."], "members": [{"member": "0%: a vacancy of O, 0.6 Å into the amorphous SiO₂ from interface 1, orthorhombic HfO₂(100) under amorphous SiO₂ (at O145, which was bonded to one Hf and one Si), from the valence edge of orthorhombic HfO₂", "note": "In HSE06's charge −2 the atoms that have moved or rebonded reach nearly or right across the cell, so that form may need its own periodic images. ", "HSE06": 5.07, "HISS": 5.53, "r²SCAN": 5.32}, {"member": "50%: a vacancy of O, 0.6 Å into the amorphous SiO₂ from interface 1, orthorhombic Hf₀.₅Zr₀.₅O₂(100) under amorphous SiO₂ (at O145, which was bonded to one Hf and one Si), from the valence edge of orthorhombic Hf₀.₅Zr₀.₅O₂", "note": "In HSE06 these atoms have left their sites in the clean stack, by up to 2.1 Å: in charge +2, O135. The energies and levels of such a charge include that rearrangement. A cell of twice the area moves HSE06's energy of charge +2 by -0.24 eV, so the values aren't converged to better than that.", "HSE06": 5.04, "HISS": 5.48, "r²SCAN": 5.28}], "agreement": {"margin": 0.05, "all methods": {"on_each_member's_sign": {"agree": 2, "disagree": 0}, "on_each_pair's_order": {"agree": 0, "disagree": 0, "too_close_to_tell": 1}}, "HISS against HSE06": {"on_each_member's_sign": {"agree": 2, "disagree": 0}, "on_each_pair's_order": {"agree": 0, "disagree": 0, "too_close_to_tell": 1}, "mean_difference": 0.45, "mean_absolute_difference_as_percent_of_the_mean_size": 8.9, "mean_absolute_difference_in_changes_between_members_as_percent_of_their_mean_size": null}, "r²SCAN against HSE06": {"on_each_member's_sign": {"agree": 2, "disagree": 0}, "on_each_pair's_order": {"agree": 0, "disagree": 0, "too_close_to_tell": 1}, "mean_difference": 0.245, "mean_absolute_difference_as_percent_of_the_mean_size": 4.8, "mean_absolute_difference_in_changes_between_members_as_percent_of_their_mean_size": null}}}]}